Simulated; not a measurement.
{"film": "amorphous In–Ga oxide (In:Ga = 2:1)", "defect": "an oxygen vacancy", "method": "Plane-wave PAW DFT in VASP 6.6.1, with the potentials In_d, Ga_d_GW, Zn, O and H, at 450 eV, in a periodic amorphous cell of about 72 metal atoms, made self-consistent at the one k-point (¼, ¼, ¼). Each run begins with a rough one in PBEsol, which in a charged cell gives a BRMIX warning, as it starts from neutral atoms. Every run is a single point at a structure that r²SCAN relaxed in our DFT code, in a cell that a learned potential had quenched. A defect's structure is a minimum from a search about one site. It needn't be the lowest there, nor its charge the stable one. The cell has one defect for about 100 O, and a uniform background cancels any charge. Its O are matched to the perfect film's by the least movement, which also names any vacant site, and a distance from the defect is from the nearest of that site and its H. r²SCAN and LAK are meta-GGAs, and HSE06 is a screened hybrid. A shift is a core electron's binding energy, as XPS sees it, less its element's mean in the perfect cell. An initial-state shift has no hole, and is that of the depth of r²SCAN's 1s level, for the metals too. A shift with the hole comes from the cost in total energy of taking an electron from one atom's O 1s, In 3d, Ga 2p or Zn 2p shell and out of the cell, while the valence electrons relax, without spin, and the atoms and the other core electrons are held. That cost less the 1s level's depth is set against its mean over eight O, or two atoms of that metal, drawn at random from the perfect cell, and the difference is added to the initial-state shift. A defect's cell is aligned with the perfect one on the levels of the half of the atoms that lie furthest from the defect. The atoms described are any hydroxyl's O, the nearest metal to any H on metal and, where electrons are trapped, the nearby metal or pair of metals whose spheres gain most s electrons in r²SCAN. Beside an H, those must also match the metals that hold the electrons in our DFT code. If that leaves no O or no metal, the most changed one is added, which is that within 4 Å whose 1s level the defect moves most, up or down. In, Ga and Zn count as bonded to O within 2.65, 2.35 and 2.5 Å, and to H within 2.45, 2.2 and 2.25, and H to O within 1.3.", "film's_making": "The film is modelled by 8 cubic, periodic and stoichiometric cells of 180 atoms, with no surface and no hydrogen of their own. A learned potential cooled each from a melt, at 10 K/ps from 1,900 to 700 K, at no pressure. r²SCAN relaxed the cells to zero pressure, though a cube keeps a shear stress of about 1 GPa, and aged them: it put a vacancy (neutral, and +2) or a proton at each O, or a hydride beside each metal atom, relaxed, undid that and relaxed again, and kept any form that was over 0.04 eV lower with no O–O or metal–metal bond. A wider search can still find lower ones. A sputtered or ALD film isn't made so, and its structure may differ.", "known_errors": "An initial-state shift can have the wrong sign beside a defect: in our first 450 or so defects, r²SCAN's hole added 0.4 to 1.0 eV at a hydroxyl, and took 0.3 to 1.0 eV from a metal with trapped electrons, 0.2 ± 0.1 from a hydride's metal and 0.1 ± 0.2 from an O beside a vacancy. Beside a charged defect that was alone, with no free carriers, the shifts would be roughly 0.2 eV higher for each positive charge and lower for each negative one, which can be 100% of them, and that isn't added. The few drawn atoms leave the zero of the shifts with a hole unsure by about 0.04 eV, or 8% of a shift of 0.5 eV. In five defects' cells, a cutoff of 600 eV or four k-points moved r²SCAN's shifts by at most 0.01 eV, or 2% of their mean size. Between gases, such shifts were within about 5% of those of PySCF with all electrons, though each metal had only two or three gases. No larger cell was tried, and no second code has repeated a film.", "lab_check": "Against hydroxyls' measured O 1s shifts in eight crystalline hydroxides and oxyhydroxides, r²SCAN's were 14% (0.16 eV) off on average, mostly too small, which passes our bar of 25%. LAK's and HSE06's were 12% off. In amorphous InGaZnO₄, ZnGa₂O₄ and ZnAl₂O₄, seven separations of O 1s from a metal's line, less the same in that metal's own oxide, were 92% (0.23 eV) off in r²SCAN, which misses that bar, though the sources themselves scatter by 0.1 to 0.3 eV. The shifts of metal–metal bonds in GaSe and InSe had the right sign and were 33% too small, but are too few for a test. No shift at a vacancy or a hydride was checked.", "series": "XPS shifts: oxygen vacancies in amorphous In–Ga oxide (In:Ga = 2:1)", "cell": {"name": "cell 6, site 120", "atoms_with_no_defect": "In48 Ga24 O108", "side_Å": 13.28, "film's_density_g/cm³": 6.44}, "charge": "+2", "metals_about_the_vacant_site_in_the_perfect_film": "In2Ga", "atoms_within_4_Å_of_the_defect_or_described_below,_by_their_numbers_in_this_cell,_xyz_in_Å": "the vacant site: 0.00 0.00 0.00; Ga 71: -1.91 -0.78 -0.24; O 165: -0.84 -1.70 0.99; O 164: -1.76 1.06 -0.62; In 26: 0.94 -0.90 1.87; In 27: -0.20 2.39 0.00; O 119: 2.50 -0.62 0.52; O 118: -0.08 0.71 2.80; O 114: 1.57 2.25 1.07; O 97: -1.86 -1.81 -1.79; In 23: 3.10 1.32 0.05; O 140: -0.88 0.62 -3.34; O 117: -3.43 -0.68 0.80; O 88: 0.45 3.16 -1.72; In 42: -0.40 -1.36 -3.35; O 80: -1.20 3.30 1.54; In 4: -1.84 1.77 2.86; O 176: 3.06 1.38 -2.06", "atoms": [{"line": "O 1s of atom 119", "is": "the most changed O within 4 Å", "neighbours_(and_how_many_O_each_metal_has)": "In at 2.08 Å (5 O), In at 2.09 Å (5 O), In at 2.24 Å (6 O)", "from_the_defect_Å": 2.63, "in_the_perfect_film": "Ga at 1.93 Å (4 O), In at 2.11 Å (5 O), In at 2.28 Å (6 O), In at 2.44 Å (6 O)", "moved_from_there_Å": 0.85, "initial-state_shift_in_r²SCAN_eV": -0.03, "of_which_the_change_from_the_perfect_film_eV": -0.62, "shift_with_the_hole_eV": {"r²SCAN": -0.17, "LAK": -0.15, "HSE06": -0.16}}, {"line": "In 3d of atom 27", "is": "the most changed metal within 4 Å", "neighbours": "O at 1.99, 2.04, 2.08 and 2.14 Å; nearest metal Ga at 3.19 Å", "from_the_defect_Å": 2.4, "in_the_perfect_film": "O at 2.02, 2.10, 2.11, 2.14 and 2.28 Å; nearest metal Ga at 3.16 Å", "moved_from_there_Å": 0.3, "initial-state_shift_in_r²SCAN_eV": 0.21, "of_which_the_change_from_the_perfect_film_eV": 0.61, "shift_with_the_hole_eV": {"r²SCAN": 0.18, "LAK": 0.16, "HSE06": 0.22}}], "other_atoms_within_4_Å": {"columns": "the atom (and its neighbours), its distance from the defect in Å, its initial-state shift in r²SCAN, and the change in that from the perfect film, in eV", "rows": ["Ga 71 (4 O, was 5 O) 2.08 0.30 0.17", "O 165 (In2Ga, was In3Ga) 2.14 0.51 0.51", "O 164 (In2Ga, was In3Ga) 2.15 0.54 0.54", "In 26 (5 O, was 6 O) 2.28 0.06 -0.14", "O 118 (In3) 2.89 -0.06 0.02", "O 114 (In3) 2.95 0.21 0.50", "O 97 (InGa2) 3.16 0.53 0.10", "In 23 (5 O) 3.37 -0.06 -0.04", "O 140 (In3) 3.51 -0.18 0.15", "O 117 (In2Ga) 3.58 0.15 0.22", "O 88 (In3) 3.62 -0.45 0.19", "In 42 (5 O) 3.64 0.03 -0.01", "O 80 (In2Ga) 3.83 0.06 0.16", "In 4 (5 O) 3.83 -0.38 -0.01", "O 176 (In2Ga) 3.93 0.22 -0.13"]}, "initial-state_shifts_in_r²SCAN_of_the_cell's_107_O": {"mean_change_from_the_perfect_film_of_the_11_within_4_Å_eV": 0.15, "greatest_eV": {"here": 0.87, "at_the_same_sites_in_the_perfect_film": 0.8}, "number_over_+0.8_eV": {"here": 1, "at_the_same_sites_in_the_perfect_film": 0}}, "rough_addition_to_the_shifts_beside_the_defect_if_it_were_alone,_with_no_background_or_free_carriers,_as_a_point_charge_in_the_film's_calculated_static_permittivity_eV": 0.34, "mean_seconds_for_one_hole_on_16_vCPUs,_with_the_last_two_starting_from_r²SCAN's_orbitals": {"the start in PBEsol": 205, "r²SCAN": 322, "LAK": 490, "HSE06": 2246}, "run_times": ["r²SCAN ground state, with core levels and field gradients, in VASP, 2 runs (179 to 180 atoms): 545 to 1,035 s each on 16 vCPUs (AMD EPYC, Intel Xeon).", "single points with a core hole in r²SCAN, then LAK, then HSE06, in VASP, 2 runs (179 atoms): 2,667 to 3,862 s each on 16 vCPUs (AMD EPYC).", "LAK ground state, with core levels and field gradients, in VASP (179 atoms): 900 s on 16 vCPUs (AMD EPYC).", "HSE06 ground state, with core levels and field gradients, in VASP (179 atoms): 2,624 s on 16 vCPUs (Intel Xeon)."]}